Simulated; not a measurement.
{"formula": "K4YNp3Se8", "space_group": "R-3m", "property": "Mössbauer parameters", "of": {"nucleus": "237Np"}, "method": {"name": "r²SCAN+rVV10", "program": "dft", "known_error": "In our tests its isomer shifts missed 6 measured ones by 6 mm/s on average, of a range of 92."}, "notes": ["The parameters are for atoms at rest. They are calculated with harder PAW data than usual. Velocities are for the γ ray of 59.54 keV. The coupling is eQVzz, for the ground level's tabulated quadrupole moment Q of +3886 mb (Stone, IAEA, INDC(NDS)-0833, 2021).", "The isomer shift is against NpAl₂, from the density at the nucleus by a straight line that is fitted to the measured shifts of 6 sites. So few sites, of which only one is in a metal, make the known error itself unsure. The one of Np(VI) was missed by 16 mm/s when it was left out of the fit. We haven't compared this nucleus's calculated couplings with measured ones.", "Spin–orbit coupling is left out, which can move the gradients at and beside Np. In our tests it moved some heavy elements' by next to nothing, and Bi's in Bi₂Se₃ by over half.", "The gradients are those of the magnetic state, whose order, uneven filling of the orbitals or slight distortion can give a site a gradient or an asymmetry that the structure's symmetry forbids.", "The remaining notes are on the crystal's structure and ground state.", "A partly filled 5f shell has several states in r²SCAN, and a calculation can end in one that is up to 0.1 eV per atom above the lowest, with another gap and another ranking of the magnetic orders.", "The ground state's moments on neptunium are the spins alone, without the orbital moments that spin–orbit coupling brings. The real moments on neptunium, and their order, may be quite different, or they may vanish.", "r²SCAN puts the filled 5f levels of neptunium too high and the empty ones too low, so the real gap may be much wider than r²SCAN's.", "The ground state's two gaps alone don't show whether spin–orbit coupling has inverted the bands.", "With spin–orbit coupling a gap in r²SCAN+rVV10 is usually too narrow, unless the bands are inverted, so it needn't be nearer the real one than the gap without.", "r²SCAN+rVV10 can choose the wrong magnetic order, or give one to a crystal that really has none."], "values": {"sites": {"Np": {"isomer_shift_mm_per_s": 24, "quadrupole_coupling_mm_per_s": null}}}, "structure": {"cell": {"a": 8.553, "c": 22.655}, "sites": [["K", "3a", 0, 0, 0], ["K", "9e", 0.5, 0, 0], ["Y", "3b", 0, 0, 0.5], ["Np", "9d", 0.5, 0, 0.5], ["Se", "6c", 0, 0, 0.2377], ["Se", "18h", 0.1635, 0.8365, 0.5702]], "relaxed_in": "r²SCAN+rVV10", "starting_structure": "a calculated one from the Alexandria database"}, "ground_state": {"method": "r²SCAN+rVV10", "program": "dft", "energy_above_hull_meV_per_atom": 0, "magnetic_order": "ferromagnetic"}, "notes_on_the_results": {"notes": ["At Np the calculation gives a quadrupole coupling eQVzz of +19.56 mm/s, from Vzz = +10.00 at 70° to its shortest bond (to Se) and η = 0.34, with Vzz in 10²¹ V/m².", "No quadrupole coupling is given as a value, since the f shell may be partly filled, and this calculation can't be relied on for which of its orbitals are filled.", "No hyperfine field is given, since at Np it usually comes mostly from the 5f electrons' orbital moment, which needs spin–orbit coupling."]}, "run_times": {"this_property": ["r²SCAN+rVV10 single point with electric field gradients, with its SCF unconverged, 2 runs (16 atoms, 256 k-points, spin-polarised, 800 eV cutoff): 17 to 36 min each on 16 vCPUs (Intel Xeon).", "r²SCAN+rVV10 single point with electric field gradients (16 atoms, 256 k-points, spin-polarised, 800 eV cutoff): 28 min on 32 vCPUs (Intel Xeon).", "Together these used 29 vCPU-hours."]}}